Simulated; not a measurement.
{"formula": "Rb2PuCl5", "space_group": "Pnma", "property": "refractive index and optical absorption", "method": {"name": "r²SCAN+rVV10 by independent particles, moved to HSE06's gap, without excitons, local fields, phonons or spin–orbit coupling", "program": "dft", "known_error": "We have no test on magnets, and in our tests on 54 other crystals with direct gaps over 1.2 eV, it missed the refractive index measured below the gap by 3% on average."}, "notes": ["Spin–orbit coupling, which is left out, splits a partly filled f shell, and may change the gap and this spectrum markedly.", "The onsets share the error of HSE06's gap. We have no test on such magnets, and in our tests on four magnetic dioxides of actinides HSE06 missed the measured gap by 0.3 eV on average.", "The remaining notes are on the crystal's structure and ground state.", "A partly filled 5f shell has several states in r²SCAN, and a calculation can end in one that is up to 0.1 eV per atom above the lowest, with another gap and another ranking of the magnetic orders.", "r²SCAN puts the filled 5f levels of plutonium too high and the empty ones too low, so the real gap may be much wider than r²SCAN's, as it was by 1.5 to 2 eV in our tests of three dioxides.", "With spin–orbit coupling a gap in r²SCAN+rVV10 is usually too narrow, so it needn't be nearer the real one than the gap without.", "r²SCAN+rVV10 can choose the wrong magnetic order, or give one to a crystal that really has none."], "caution": "Some of these results are doubtful; see the notes after them.", "structure": {"cell": {"a": 12.874, "b": 8.959, "c": 8.035}, "sites": [["Rb", "8d", 0.169, 0.0078, 0.0642], ["Pu", "4c", 0.0035, 0.25, 0.5656], ["Cl", "4c", 0.009, 0.25, 0.9133], ["Cl", "4c", 0.1831, 0.25, 0.3848], ["Cl", "4c", 0.2982, 0.25, 0.8478], ["Cl", "8d", 0.0715, 0.5405, 0.6686]], "relaxed_in": "r²SCAN+rVV10", "starting_structure": "a calculated one from the Materials Project"}, "values": {"refractive_index_at_long_wavelengths": 1.68, "electronic_permittivity": 2.82, "refractive_index_at_589_nm": 1.7, "refractive_index_at_589_nm_by_polarisation": {"along a": 1.69, "along b": 1.71, "along c": 1.69}, "birefringence_at_long_wavelengths": 0.012, "birefringence_at_589_nm": 0.017, "abbe_number": 48, "onset_of_direct_absorption_at_1_per_μm_eV": 3.55, "onset_above_band_gap_eV": 0.07, "onset_of_direct_absorption_at_10_per_μm_eV": 6.13, "direct_absorption_at_589_nm_per_μm": 0, "efficiency_of_an_ideal_solar_cell_0.5_μm_thick_by_direct_absorption_percent": 0.9}, "ground_state": {"method": "r²SCAN+rVV10", "program": "dft", "energy_above_hull_meV_per_atom": 0, "magnetic_order": "ferromagnetic", "kind_of_order_is_decided_in_this_method": false}, "notes_on_the_results": {"notes": ["Every transition is moved up by 2.51 eV, which makes the least direct gap 3.48 eV, as in HSE06. That is also its band gap.", "The transition across r²SCAN+rVV10's least direct gap, at Γ, is forbidden or nearly so: its Kane energy 2|p|²/m is under 0.01 eV. No transition at that point up to 3.0 eV higher has a mean Kane energy of 1 eV.", "Some polarisation reaches 1 per μm at 3.53 eV, but from 4.74 to 5.68 eV none does, and only at 5.77 eV do they all. By axis, it is first reached at 4.31 eV along a, 3.53 eV along b and 5.77 eV along c. In between, the strongest absorption falls back to 0.00 per μm, at 5.04 eV.", "Up to 10 eV, the mean ε₂, smoothed by 0.1 eV, has peaks of 1.1 at 6.3 eV and 2.2 at 9.2 eV.", "The shift exceeds the gap that it corrects, so the strength of the absorption near the edge is uncertain. Where that absorption is strong, the index is uncertain too, even at long wavelengths. In a magnet one shift for all transitions is crude, and those within an ion's own shell, which colour many such crystals, are missing. With Pu, spin–orbit coupling could lower the edge by anything from almost nothing to about 1.2 eV, and no value from this spectrum is corrected for that. If p, d or f levels of Pu form a band edge, spin–orbit coupling mixes them, which can brighten a weak or forbidden transition, though not one that parity forbids, and can shrink the spread between polarisations. r²SCAN+rVV10 misplaces the f levels of Pu, so the transitions from or to them are unreliable.", "A weaker band lies below the main absorption, and the onset at 1 per μm may be either's.", "The remaining notes are on the crystal's structure and ground state.", "The ground state's moments on plutonium are the spins alone, without the orbital moments that spin–orbit coupling brings. The real moments on plutonium, and their order, may be quite different, or they may vanish.", "The magnetic order is undecided, since the lowest states are too close to rank with confidence.", "The ground state's band edges weren't searched for again with spin–orbit coupling, so its gap with that may be too wide."]}, "run_times": {"this_property": ["HSE06 single point with band energies, 2 runs (32 atoms, 8 k-points, bands at 4 k-points, spin-polarised): 11 to 16 min each on 32 vCPUs (AMD EPYC).", "PBEsol+U single point, 2 runs (32 atoms, 4 k-points, spin-polarised): 26 to 51 s each on 4 vCPUs (AMD EPYC).", "PBEsol+U search for the lowest filling of the orbitals (32 atoms, 4 k-points, spin-polarised, light settings): 3.7 min on 4 vCPUs (AMD EPYC).", "r²SCAN+rVV10 single point with independent-particle optics, 2 runs (32 atoms, 54 k-points, spin-polarised): 4.2 min (1 k-point for the optics, 98 empty bands) and 45 min (211 empty bands, k·p interpolation between the k-points) on 16 vCPUs (AMD EPYC).", "Together these used 28 vCPU-hours."]}}